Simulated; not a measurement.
{"formula": "C24H32CuN4O6", "space_group": "P-1", "property": "refractive index and optical absorption", "method": {"name": "r²SCAN+rVV10 by independent particles, moved to HSE06's gap, without excitons, local fields, phonons or spin–orbit coupling", "program": "dft", "known_error": "We have no test on magnets, and in our tests on 54 other crystals with direct gaps over 1.2 eV, it missed the refractive index measured below the gap by 3% on average."}, "notes": ["In a magnet one shift for all transitions is crude, and those within an ion's own shell, which colour many such crystals, are missing. Local fields would lower the index and the absorption most for light polarised perpendicular to its chains.", "The onsets share the error of HSE06's gap. In our tests on nine magnetic oxides of copper, HSE06's gap was always wider than the measured one, by 1.4 eV on average.", "Coordinates of k are in the reciprocal axes of the conventional cell.", "The remaining notes are on the crystal's structure and ground state.", "r²SCAN binds monovalent Cu in oxides too weakly against divalent Cu and the metal, by about 0.1 eV for each Cu atom in our test against measurement. So it makes Cu₂O unstable against CuO and Cu, though the real one is stable.", "Without a U, the gap in r²SCAN+rVV10 of a compound with moments on an open d shell can be several times too narrow.", "r²SCAN+rVV10 can choose the wrong magnetic order, or give one to a crystal that really has none."], "caution": "The crystal's structure or ground state is in some doubt; see the notes after the results.", "values": {"refractive_index_at_long_wavelengths": 1.67, "electronic_permittivity": 2.79, "refractive_index_at_589_nm": 1.7, "refractive_index_at_589_nm_by_polarisation": {"at 18° from c": 1.54, "at 35° from b": 1.72, "at 27° from a": 1.82}, "birefringence_at_long_wavelengths": 0.25, "birefringence_at_589_nm": 0.272, "abbe_number": 35, "onset_of_direct_absorption_at_1_per_μm_eV": 4.32, "onset_above_band_gap_eV": 0.41, "onset_of_direct_absorption_at_10_per_μm_eV": 5.4, "direct_absorption_at_589_nm_per_μm": 0, "efficiency_of_an_ideal_solar_cell_0.5_μm_thick_by_direct_absorption_percent": 0.0}, "structure": {"cell": {"a": 6.704, "b": 8.859, "c": 10.928, "alpha": 76.66, "beta": 75.77, "gamma": 71.54}, "sites": [["N", "2i", 0.0175, 0.7699, 0.0504], ["N", "2i", 0.1687, 0.5103, 0.112], ["H", "2i", 0.0103, 0.7174, 0.3305], ["H", "2i", 0.091, 0.745, 0.4628], ["H", "2i", 0.0723, 0.939, 0.573], ["H", "2i", 0.0861, 0.6946, 0.7356], ["H", "2i", 0.1493, 0.4143, 0.3912], ["H", "2i", 0.2292, 0.4414, 0.5247], ["H", "2i", 0.2795, 0.3996, 0.1291], ["H", "2i", 0.2983, 0.1152, 0.4531], ["H", "2i", 0.3285, 0.864, 0.6165], ["H", "2i", 0.296, 0.1277, 0.2019], ["H", "2i", 0.3538, 0.6699, 0.002], ["H", "2i", 0.3629, 0.134, 0.5948], ["H", "2i", 0.3474, 0.7082, 0.253], ["H", "2i", 0.4413, 0.1105, 0.8795], ["H", "2i", 0.4828, 0.5802, 0.6766], ["H", "2i", 0.5305, 0.1368, 0.19], ["Cu", "1a", 0, 0, 0], ["C", "2i", 0.0442, 0.2707, 0.5681], ["C", "2i", 0.0475, 0.4649, 0.8408], ["C", "2i", 0.0739, 0.9708, 0.7586], ["C", "2i", 0.0951, 0.4256, 0.4928], ["C", "2i", 0.143, 0.3004, 0.8807], ["C", "2i", 0.1646, 0.5694, 0.7669], ["C", "2i", 0.1811, 0.963, 0.6208], ["C", "2i", 0.1988, 0.6527, 0.0482], ["C", "2i", 0.235, 0.122, 0.5547], ["C", "2i", 0.3638, 0.2362, 0.8487], ["C", "2i", 0.3839, 0.504, 0.7345], ["C", "2i", 0.4813, 0.34, 0.7748], ["O", "2i", 0.1233, 0.0052, 0.2062], ["O", "2i", 0.1966, 0.9582, 0.8366], ["O", "2i", 0.3809, 0.2016, 0.196]], "relaxed_in": "r²SCAN+rVV10", "starting_structure": "a measured one from the Crystallography Open Database"}, "ground_state": {"method": "r²SCAN+rVV10", "program": "dft", "energy_above_hull_meV_per_atom": 126, "magnetic_order": "ferromagnetic", "kind_of_order_is_decided_in_this_method": false}, "notes_on_the_results": {"notes": ["Every transition is moved up by 1.65 eV, which makes the least direct gap 3.92 eV, as in HSE06. That is also its band gap, to within 0.02 eV.", "The transition across r²SCAN+rVV10's least direct gap, at the zone-boundary point k = (0, 0.5, 0), is forbidden or nearly so: its Kane energy 2|p|²/m is under 0.01 eV. The first transition at that point whose mean Kane energy is 1 eV or more lies 1.76 eV higher.", "Direct absorption that is under 1 per μm, but can still matter in a thick piece, begins at the least direct gap of 3.92 eV.", "Some polarisation reaches 1 per μm at 4.09 eV, and each has done so by 5.23 eV. But they don't all reach it at once until 5.68 eV.", "Up to 11 eV, the mean ε₂, smoothed, has peaks of 3.5 at 5.8 eV, 2.6 at 7.0 eV and 1.6 at 10.0 eV.", "The remaining notes are on the crystal's structure and ground state.", "Its volume ends 6% smaller than in the measured structure from which it began. The calculation leaves out thermal and zero-point expansion.", "The magnetic order is undecided, since the lowest states are too close to rank with confidence."]}, "run_times": {"this_property": ["HSE06 single point with band energies (67 atoms, 12 k-points, bands at 6 k-points, spin-polarised): 79 s on 16 vCPUs (AMD EPYC).", "r²SCAN+rVV10 single point with independent-particle optics, 2 runs (67 atoms, 96 k-points, spin-polarised): 2.9 min (1 k-point for the optics, 85 empty bands) and 2.2 h (151 empty bands) on 16 vCPUs.", "Together these used 36 vCPU-hours."]}}